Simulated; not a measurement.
{"formula": "Er3Os", "space_group": "Pnma", "property": "orbital make-up of the electronic states", "method": {"name": "r²SCAN, with Löwdin's projections of the states", "program": "our DFT code", "known_error": "In our tests on 61 crystals, our DFT code and VASP agreed within 0.05 eV on a centre and 1 point on a share nine times in ten, but another choice of orbitals often changes a share by 10 to 60% of itself, and typically moves a centre by 0.1 eV, or by 0.3 for an early metal's d and 0.7 for a metal's p."}, "notes": ["Our DFT code projects the states on free atoms' orbitals, made orthogonal by Löwdin's method, and our own script averages over energy, so counts and shares are approximate.", "A shell's centre is the mean energy of the middle 80% of its filled states, over all its element's atoms, and its marks are the means around their 10% and 90% points. Its count includes its share of the bonds, so a formally empty shell has one too.", "Energies are from the Fermi level, and states are counted down to −12 eV, or −17 for Er 5d. A shell may have gaps between its marks, so its centre is a mean and needn't be a level. Weight in a distant band can pull a mark far out, and the centre too.", "Densities of states are of both spins, and are converged to about 5%, except beside narrow peaks and in dips. Those at the Fermi level are averaged over about 0.1 eV, so beside a steep edge they take in its tail.", "The rest of the states lies in shells that aren't named, such as most elements' outer s, or in no orbital, as between the atoms. Most metals' empty p shells aren't projected on, so their neighbours' counts and shares take in part of that weight.", "The d shell of Er is wide enough to take in part of the neighbours' states, so its weight in the filled states and at the Fermi level can be too high.", "These states are calculated without spin–orbit coupling, which would split Os 5d.", "The remaining notes are on the crystal's structure and ground state.", "Er is calculated as trivalent, with its 4f electrons held in the core, so their moment and levels are left out. Its PAW file is pslibrary's, regenerated with an added f projector that was set by agreement with VASP.", "The ground state's values with spin–orbit coupling are our DFT code's without it, plus the changes that VASP finds in r²SCAN, since our DFT code can't add it with our PAW files that hold 4f electrons in the core."], "structure": {"cell": {"a": 7.306, "b": 8.899, "c": 6.245}, "sites": [["Er", "4c", 0.0411, 0.25, 0.1271], ["Er", "8d", 0.1739, 0.0628, 0.6686], ["Os", "4c", 0.3835, 0.25, 0.9643]], "relaxed_in": "r²SCAN", "starting_structure": "a calculated one from the Materials Project"}, "values": {"filled_shells": {"Er 5d": {"electrons_per_atom": 2.0, "centre_eV": -1.89, "lower_mark_eV": -3.3, "upper_mark_eV": -0.3}, "Os 5d": {"electrons_per_atom": 7.3, "centre_eV": -2.21, "lower_mark_eV": -3.0, "upper_mark_eV": -1.3}}, "states_at_the_fermi_level_per_eV_per_atom": null, "mean_states_per_eV_per_atom_in_ranges_from_the_fermi_level": {"−1.5 to 0 eV": 0.59, "−0.3 to 0 eV": 0.69, "0 to 0.3 eV": 0.71, "0 to 1.5 eV": 1.0}, "shares_at_the_fermi_level_percent": null, "states_at_the_fermi_level_per_eV_per_atom_of_its_element": null}, "ground_state": {"method": "r²SCAN", "program": "our DFT code", "energy_above_hull_meV_per_atom": 0, "magnetic_order_without_4f_moments": null}, "notes_on_the_results": {"notes": ["Within 1.5 eV of the Fermi level the density of states, per eV and atom and averaged over about 0.1 eV, is highest (1.35) at +1.35 eV. Within 1.5 eV of the Fermi level it is lowest (0.42) at −0.90 eV.", "The remaining notes are on the crystal's structure and ground state.", "In r²SCAN the crystal came out without moments, but a metal with much Er can have a lower state with weak 5d moments, as the element has. Its formation energy, and any height above the hull, would then be slightly too high."]}, "run_times": {"this_property": ["Our DFT code, r²SCAN single point with density of states (16 atoms, 120 k-points, 792-point k-mesh for the density of states): 56 s on 16 vCPUs (AMD EPYC)."]}}